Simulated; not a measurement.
{"formula": "Ga2SbAs", "space_group": "I-42d", "property": "surface energy and band edges", "of": {"face": "(1 0 1)", "terminations": ["Sb, with Ga at 0.66 Å beneath it as cut", "Ga, with As at 0.53 Å beneath it as cut"]}, "method": {"name": "r²SCAN+rVV10 on a slab, with HSE06 for the band edges that are marked so", "program": "dft", "known_error": "We haven't tested such a face's values against measurement."}, "notes": ["The surface stress is rough: in our test on one face of a metal, it went from 0.8 to 1.9 N/m with the mesh and the thickness.", "The cut breaks 7.8 Ga–Sb (2.63 Å) and 2.6 Ga–As (2.46 Å) bonds per nm², for the two new faces together.", "The slab's two sides differ, so its energy and stress are their means, and any pair of numbers is in the order of the terminations.", "The slab is bare and stoichiometric. A learned potential (PET-OMat) chose its cut and starting positions, from which r²SCAN+rVV10 relaxed it, with its middle held. A reconstruction may have been missed.", "The remaining notes are on the crystal's structure and ground state.", "Without spin–orbit coupling, a narrow gap in r²SCAN+rVV10 of a compound of Sb, Te, Hg or Tl can be too wide as well as too narrow.", "With spin–orbit coupling a gap in r²SCAN+rVV10 is usually too narrow, so it needn't be nearer the real one than the gap without."], "caution": "Some of these results are doubtful; see the notes after them.", "values": {"mean_surface_energy_J_per_m2": 1.07, "ionisation_energy_eV": null, "electron_affinity_eV": null, "mean_tensile_surface_stress_averaged_over_directions_N_per_m": 1.4, "outer_atoms_move_out_from_slab_middle_A": [{"Sb": 0.01}, {"Ga": -0.57}]}, "structure": {"cell": {"a": 5.88, "c": 11.717}, "sites": [["Ga", "8d", 0.2749, 0.25, 0.125], ["Sb", "4a", 0, 0, 0], ["As", "4b", 0, 0, 0.5]], "relaxed_in": "r²SCAN+rVV10", "starting_structure": "a calculated one from the Alexandria database", "slab": {"atoms": 32, "thickness_A": 21.0, "surface_cell": {"a": 5.88, "b": 7.18, "gamma": 114.2}}}, "ground_state": {"method": "r²SCAN+rVV10", "program": "dft", "energy_above_hull_meV_per_atom": 17, "magnetic_order": "none"}, "notes_on_the_results": {"notes": ["Once relaxed, the slab seems to have an electric field inside, which tilts its levels from one face to the other. So its levels are unreliable, and aren't given as values.", "Relaxing moves Ga atoms by up to 1.2 Å, so the values are of a face that has rearranged, and may no longer end as it was cut.", "The slab has no gap, because its faces have states of their own or charge passes between them. Moments or a larger reconstruction could open a gap and lower the energy.", "The values leave out spin–orbit coupling, which takes the crystal's gap from 0.70 to 0.55 eV, and can move both band edges.", "Another cut of this face gives 0.94 J/m², as the mean of its two sides.", "Another cut of this face gives 1.16 J/m²."]}, "run_times": {"this_property": ["The learned potential PET-OMat, first guess at the structure, which DFT may not use (8 atoms): 9 s on 4 vCPUs (AMD EPYC).", "The learned potential PET-OMat, screening and relaxations of candidate slabs, 4 runs (at most 128 atoms): from 45 s (1 face) to 3.3 min (13 faces) on 16 vCPUs, summing to 6.1 min.", "r²SCAN+rVV10 relaxation in a fixed cell, 11 runs (cell with vacuum): from 31 s (24 atoms, 16 k-points, 4 steps) to 2.9 min (48 atoms, 8 k-points, 14 steps) on 16 vCPUs (AMD EPYC), summing to 16 min.", "r²SCAN+rVV10 single point, 19 runs: from 17 s (24 atoms, 12 k-points, cell with vacuum) to 6.9 min (64 atoms, 50 k-points, cell with vacuum) on 16 vCPUs (AMD EPYC), summing to 25 min.", "r²SCAN+rVV10 single point, 6 runs: from 15 s (8 atoms, 144 k-points) to 59 s (16 atoms, 105 k-points) on 4 vCPUs (AMD EPYC), summing to 3.2 min.", "r²SCAN+rVV10 single point with band energies, 4 runs (cell with vacuum): from 65 s (32 atoms, 25 k-points, bands at 28 k-points) to 3.3 min (64 atoms, 15 k-points, bands at 22 k-points) on 16 vCPUs (AMD EPYC), summing to 8.3 min.", "r²SCAN+rVV10 single point with band energies, 2 runs (8 atoms, bands at 1 k-point): 8 s (75 k-points) and 9 s (5×5×5 k-mesh) on 4 vCPUs (AMD EPYC).", "HSE06 single point with band energies (8 atoms, 75 k-points, bands at 3 k-points): 31 s on 16 vCPUs (Intel Xeon).", "HSE06 single point, 3 runs (24 atoms, cell with vacuum): from 6.7 min (9 k-points) to 14 min (12 k-points) on 16 vCPUs (AMD EPYC), summing to 28 min.", "HSE06 single point, 2 runs (48 atoms, 6 k-points, cell with vacuum): 31 to 45 min each on 32 vCPUs (AMD EPYC).", "Together these used 63 vCPU-hours.", "These runs were for 5 cuts of its faces together."]}}